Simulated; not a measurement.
{"formula": "Sc2MnSi3", "space_group": "P6_3/mmc", "property": "plasma frequency and Fermi velocity", "method": {"name": "r²SCAN", "program": "The DFT code and BoltzTraP2 26.3.1", "known_error": "In our tests on 28 metals, its plasma frequencies missed the measured ones by 13% in the median and were mostly too high, most of all in the magnets Fe and FeSn, at 1.7 and 2.6 times the measured."}, "notes": ["BoltzTraP2 interpolated the bands from 1001 irreducible k-points. The sums over the Fermi surface are at 300 K, without spin–orbit coupling. The plasma frequency is Drude's, unscreened. All electrons are taken to have one mean free path λ, which isn't calculated. Correlations that make electrons heavier are left out.", "These are the figures of the magnetic order that is given, and can change much with that order.", "The remaining notes are on the crystal's structure and ground state.", "r²SCAN can give a metal moments that are too large, or that the real one lacks, and can choose the wrong order."], "values": {"plasma_frequency_eV": 2.76, "rms_fermi_velocity_1e5_m_per_s": 3.26, "resistivity_times_mean_free_path_1e-16_ohm_m2": 22.4, "lowest_plasma_frequency_eV": 2.59, "highest_plasma_frequency_eV": 3.08, "resistivity_times_mean_free_path_along_best_axis_1e-16_ohm_m2": 17.6, "resistivity_times_mean_free_path_along_worst_axis_1e-16_ohm_m2": 25.9, "spin_polarisation_of_current_percent": 0}, "structure": {"cell": {"a": 5.139, "c": 7.914}, "sites": [["Sc", "4f", "1/3", "2/3", 0.0576], ["Mn", "2a", 0, 0, 0], ["Si", "6h", 0.8324, 0.6648, 0.25]], "relaxed_in": "r²SCAN", "starting_structure": "a calculated one from the Open Quantum Materials Database"}, "ground_state": {"method": "r²SCAN", "program": "dft", "energy_above_hull_meV_per_atom": 98, "magnetic_order": "ferrimagnetic"}, "notes_on_the_results": {"notes": ["The plasma frequency is 2.59 eV in the ab plane and 3.08 along c, with a root mean square of 2.76.", "The resistivity times λ is 25.9 × 10⁻¹⁶ Ω m² in the ab plane and 17.6 along c, with a harmonic mean of 22.4.", "The mean plasma frequency is 1.95 eV for the majority spin and 1.95 eV for the minority spin, which add in squares. In these sums the two spins have 0.20 and 0.22 states per eV and atom, with root-mean-square velocities of 3.32 and 3.20 × 10⁵ m/s. With one relaxation time, the current's spin polarisation is 0%."]}, "run_times": {"this_property": ["r²SCAN single point with band energies, 8 runs (12 atoms, 700 k-points, spin-polarised): from 17 s (bands at 54 k-points) to 38 s (bands at 501 k-points) on 16 vCPUs (AMD EPYC), summing to 3.6 min.", "BoltzTraP2, band interpolation and Boltzmann transport, 4 runs (12 atoms): from 4 s (11 bands, 54 irreducible k-points) to 11 s (13 bands, 1,001 irreducible k-points) on 4 vCPUs (AMD EPYC), summing to 25 s.", "Together these used 59 vCPU-minutes."]}}